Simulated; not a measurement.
{"formula": "Li2ZnGe", "space_group": "F-43m", "property": "the gap in a hybrid made for molecules, with unscreened exchange at long range", "method": {"name": "a long-range corrected hybrid, starting from the crystal as relaxed in r²SCAN", "program": "dft", "settings": {"hybrid": "CAM-B3LYP"}, "run_in": "CAM-B3LYP", "as_run": ["The DFT code calculated the crystal as relaxed in r²SCAN, with no atom moved, in CAM-B3LYP, which has 19% exact exchange at short range and 65% at long range, with parameters fitted to molecules."], "in_general": "CAM-B3LYP (Yanai et al., 2004) and LC-ωPBE (Vydrov and Scuseria, 2006) lack a crystal's screening. Spin–orbit coupling and zero-point motion are left out. Allowing for those, in our tests CAM-B3LYP's gaps were 1 to 3 eV too wide in semiconductors and main-group oxides, and LC-ωPBE's 4 to 5, reaching 5 and 7 with partly filled d shells. CAM-B3LYP was within about 1 eV in alkali halides and alkaline-earth fluorides. The DFT code gives the levels and the moments. Our own scripts find the band edges, taking levels between the k-mesh's points from a like hybrid of shorter range."}, "notes": ["The DFT code calculated the crystal as relaxed in r²SCAN, with no atom moved, in CAM-B3LYP, which has 19% exact exchange at short range and 65% at long range, with parameters fitted to molecules."], "values": {"band_gap_by_CAM-B3LYP_in_eV": 2.56}, "structure": {"cell": {"a": 6.099}, "sites": [["Li", "4a", 0, 0, 0], ["Li", "4c", 0.25, 0.25, 0.25], ["Zn", "4b", 0.5, 0.5, 0.5], ["Ge", "4d", 0.75, 0.75, 0.75]], "relaxed_in": "r²SCAN", "starting_structure": "a measured one from the Crystallography Open Database"}, "notes_on_the_results": {"notes": ["Band gap (CAM-B3LYP): 2.56 eV, indirect, from Γ to X. The least direct gap is 3.27 eV, at Γ. r²SCAN's own gap is 0.29 eV, and its least direct gap is 0.97 eV."]}, "run_times": {"this_calculation": ["CAM-B3LYP single point (4 atoms, 7×7×7 k-mesh): 11 s on 16 vCPUs (Intel Xeon).", "The DFT code, double-range-separated hybrid single point with band energies (4 atoms, 7×7×7 k-mesh, bands at 3 k-points): 18 s on 16 vCPUs (Intel Xeon).", "Together these used 7.7 vCPU-minutes."]}}